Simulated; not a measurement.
{"material": "amorphous SiO₂/largely crystalline HfO₂ with an oxide layer of 50% Ga and 50% Li", "family": "dipole layers between amorphous silica and largely crystalline hafnia", "design": {"dopant": "Li", "codopant": "Ga", "share": 50}, "added_cations_1e14_per_cm2": {"Ga": 3.63, "Li": 3.63}, "method": "Learned potentials made this structure. NEP89 quenched the two films, and PET-MAD relaxed them, and then, with every mass set to 25 u, melted the middle of the stack at 5000 K, held it at 3200 K for 4.5 ps, cooled it to 1400 K in 9 ps and then to 100 K, and relaxed it. r²SCAN at 500 eV (PAW, Γ point, dipole correction) then relaxed it for up to 12 steps, towards 0.12 eV/Å. Atoms tagged 0 stayed where the potentials put them, and those tagged 2 moved as one body. The undoped stacks' and crystalline oxides' values were calculated beforehand in the DFT code, with the same PAW files. A threshold shift is the vacuum step of a blank, which is the same stack with a layer of HfO₂, less this stack's.", "check_against_measurements": "This method missed its check: for six elements, differences between mean shifts were 0.32 V off, where 0.25 was allowed and predicting no change gives 0.44. That supports a large change's direction, and not its size. The other quantities are unchecked. No measured shift was compared for Ga. No measured shift was compared for Li.", "limits": "There is no silicon channel, gate metal or fixed charge, and the layer was put at the interface by hand. The potentials have no explicit long-range electrostatics. PET-MAD's energies favour large dipoles more than r²SCAN's do, so it probably exaggerates differences between layers. The slab's free faces can set its gap. The melt's height is fixed by an assumed volume for each oxide, which the added thickness mostly repeats.", "note": "This is one small glass. Its step scatters from glass to glass by 0.6 to 1.2 V, depending on the layer, so only the mean of many is a prediction. A state's shares are as the DFT code divides it among the atoms, and another division would give other shares.", "zero_of_the_shifts": "The blank only adds HfO₂ to HfO₂, which should shift nothing, yet its vacuum step lies 0.26 ± 0.05 V from that of the stack with no layer, for an unknown cause. So the zero of these shifts is unsure by about that much, and those from the blank were mostly more negative than the measured ones.", "threshold_shift_of_all_cells_V": {"mean": -0.603, "standard_error": 0.082, "cells": 127, "mean_from_the_stack_with_no_layer": -0.336}, "r2SCAN": {"vacuum_step_hafnia_less_silica_eV": -0.413, "slab_gap_eV": 3.786, "highest_filled_state_shares": {"O": 0.93, "Si": 0.01, "Hf": 0.06, "Ga": 0.0, "Li": 0.0}, "lowest_empty_state_shares": {"O": 0.58, "Si": 0.08, "Hf": 0.09, "Ga": 0.18, "Li": 0.07}, "threshold_shift_V": -1.231, "largest_force_left_eV_per_angstrom": 0.115, "dopants": {"Ga": {"effective_coordination_number": 3.87, "oxygen_bond_angstrom": 1.854, "share_of_its_oxygens_on_Si": 0.36, "share_of_its_oxygens_on_Hf": 0.64}, "Li": {"effective_coordination_number": 2.66, "oxygen_bond_angstrom": 1.944, "share_of_its_oxygens_on_Si": 0.5, "share_of_its_oxygens_on_Hf": 0.5}}, "Si_O_Si_bridges": 44, "oxygens_on_one_Si": 8, "O_O_bonds": 0}, "structure_from_the_learned_potentials": {"cell_angstrom": [10.5, 10.5, 28.0], "elements": "O Si Si O O Si Si O O Si O O Si O O O O O Si O O O O O O O O O Si O O Si O O O Si Si O O O Si O O O Si O O Si O O Si Si Si O Si O O O O Si O O Si Si Si O Si Si O O O O O O Hf O Hf Hf O O O O Hf Hf O Hf O O O O O O Hf Hf O O Hf Hf O O Hf O O Hf Hf O O O O Hf Hf O O Hf O O Hf O O O O O Hf O O Hf O Hf O Hf O O O O Hf O O O Hf O O O O Hf Ga Li O Ga Li O O O Li O O O Li Ga O Ga", "tags": "0111010000010110100011110101010100000000111101111010001110010101110110011122112221212211122212112211221222211112112111221212121112222212112211211111111111111111", "positions_angstrom": [[0.079, 10.281, 7.821], [10.329, 1.534, 11.457], [6.644, 5.771, 10.332], [1.004, 3.996, 10.005], [1.404, 2.57, 7.617], [6.527, 3.614, 9.19], [5.028, 10.358, 7.185], [2.867, 2.865, 5.507], [10.083, 4.404, 7.841], [9.795, 4.608, 6.229], [2.537, 8.238, 8.589], [7.656, 4.423, 10.207], [1.362, 2.436, 5.996], [0.227, 6.136, 13.787], [4.767, 0.459, 11.212], [9.0, 10.304, 5.662], [0.889, 8.686, 13.272], [5.268, 10.115, 8.764], [1.043, 3.939, 8.417], [8.203, 4.44, 5.878], [8.874, 9.122, 9.38], [7.555, 7.065, 10.033], [1.443, 1.835, 11.546], [0.778, 8.926, 10.465], [4.459, 1.349, 6.882], [9.12, 8.207, 11.852], [0.972, 0.906, 5.605], [4.682, 8.35, 10.768], [0.024, 10.211, 6.184], [6.084, 1.929, 13.027], [4.045, 9.175, 6.652], [5.23, 1.951, 11.665], [6.815, 3.069, 7.661], [0.403, 8.743, 5.662], [2.076, 5.134, 8.022], [9.358, 0.05, 8.873], [3.682, 5.298, 8.244], [0.218, 3.483, 5.469], [10.279, 6.094, 5.779], [7.656, 1.917, 5.542], [4.723, 7.356, 12.09], [10.063, 0.092, 12.166], [5.753, 6.096, 11.634], [3.87, 2.779, 11.932], [0.621, 7.326, 6.402], [3.493, 5.254, 9.908], [8.034, 0.488, 15.089], [5.37, 9.752, 10.359], [6.91, 9.541, 10.9], [2.228, 7.192, 6.192], [0.988, 2.192, 15.027], [4.264, 2.882, 6.353], [7.805, 0.562, 6.407], [8.265, 0.832, 7.952], [0.037, 9.105, 11.918], [5.888, 2.56, 10.235], [5.788, 5.12, 9.08], [6.435, 10.212, 6.403], [4.238, 3.925, 7.61], [2.053, 5.187, 10.646], [4.31, 6.599, 7.49], [1.17, 6.518, 10.339], [3.308, 7.849, 7.201], [2.33, 2.918, 12.365], [1.143, 7.797, 9.307], [9.858, 1.178, 9.917], [7.058, 3.302, 6.09], [8.067, 8.474, 10.599], [3.186, 6.842, 12.174], [5.545, 3.432, 5.474], [0.199, 7.421, 7.987], [9.517, 2.742, 12.05], [9.744, 7.153, 18.778], [7.422, 1.902, 17.195], [4.271, 3.628, 21.005], [0.389, 3.63, 22.48], [5.82, 8.667, 18.413], [3.284, 6.92, 16.721], [5.686, 5.383, 20.523], [3.157, 5.378, 20.717], [2.831, 0.126, 22.528], [7.591, 9.133, 17.526], [6.934, 1.877, 22.106], [0.566, 5.334, 18.375], [8.408, 5.378, 20.718], [6.935, 8.876, 22.106], [4.63, 2.238, 16.094], [0.419, 0.76, 14.626], [5.058, 7.974, 16.583], [8.08, 7.126, 22.53], [5.64, 3.631, 22.478], [5.684, 1.88, 20.52], [6.408, 1.674, 15.062], [1.686, 8.875, 22.107], [1.703, 3.689, 18.653], [10.011, 1.855, 17.127], [1.685, 5.376, 22.108], [4.272, 7.128, 21.007], [9.797, 0.003, 18.863], [9.809, 5.605, 16.611], [1.685, 1.877, 22.106], [0.39, 0.13, 22.479], [2.073, 2.758, 13.94], [9.522, 3.628, 21.006], [9.522, 7.129, 21.006], [0.389, 7.132, 22.482], [0.435, 1.881, 20.522], [9.545, 3.965, 18.728], [2.613, 6.941, 14.953], [8.314, 7.054, 17.18], [5.715, 5.429, 18.434], [3.158, 8.877, 20.718], [2.022, 4.525, 12.119], [8.665, 3.461, 16.843], [8.081, 0.126, 22.528], [3.197, 1.782, 18.244], [8.656, 0.29, 16.94], [4.55, 3.866, 18.878], [2.83, 7.124, 22.53], [3.157, 1.879, 20.717], [7.324, 5.107, 17.181], [8.407, 8.878, 20.718], [3.724, 0.404, 16.855], [2.831, 3.627, 22.531], [1.905, 5.02, 16.578], [9.521, 0.128, 21.005], [1.853, 10.315, 18.156], [3.373, 3.5, 17.244], [1.744, 7.197, 18.043], [4.27, 0.128, 21.005], [5.639, 0.132, 22.478], [0.436, 5.382, 20.523], [8.407, 1.879, 20.716], [5.639, 7.131, 22.481], [0.551, 8.873, 18.389], [0.436, 8.881, 20.522], [10.348, 3.414, 15.11], [5.325, 8.006, 13.422], [6.936, 5.376, 22.107], [5.686, 8.881, 20.523], [2.645, 9.524, 15.791], [4.54, 5.269, 16.713], [8.081, 3.626, 22.53], [1.096, 1.7, 18.451], [1.831, 6.976, 13.361], [9.45, 4.01, 10.741], [7.564, 7.493, 15.298], [5.982, 8.589, 15.05], [8.838, 3.068, 13.71], [7.53, 3.457, 15.072], [5.451, 10.339, 15.513], [7.038, 7.002, 18.723], [6.453, 5.016, 15.469], [1.911, 2.099, 16.349], [4.637, 10.227, 18.518], [10.222, 9.057, 16.446], [9.017, 7.266, 13.908], [0.576, 5.175, 15.273], [4.448, 7.054, 18.84], [0.986, 9.6, 15.097]]}, "structure_after_r2SCAN": {"cell_angstrom": [10.5, 10.5, 28.0], "elements": "O Si Si O O Si Si O O Si O O Si O O O O O Si O O O O O O O O O Si O O Si O O O Si Si O O O Si O O O Si O O Si O O Si Si Si O Si O O O O Si O O Si Si Si O Si Si O O O O O O Hf O Hf Hf O O O O Hf Hf O Hf O O O O O O Hf Hf O O Hf Hf O O Hf O O Hf Hf O O O O Hf Hf O O Hf O O Hf O O O O O Hf O O Hf O Hf O Hf O O O O Hf O O O Hf O O O O Hf Ga Li O Ga Li O O O Li O O O Li Ga O Ga", "tags": "0111010000010110100011110101010100000000111101111010001110010101110110011122112221212211122212112211221222211112112111221212121112222212112211211111111111111111", "positions_angstrom": [[0.079, 10.281, 7.821], [10.36, 1.498, 11.392], [6.644, 5.74, 10.295], [1.046, 3.988, 10.002], [1.404, 2.57, 7.617], [6.516, 3.587, 9.18], [5.028, 10.358, 7.185], [2.867, 2.865, 5.507], [10.083, 4.404, 7.841], [9.795, 4.608, 6.229], [2.537, 8.238, 8.589], [7.64, 4.382, 10.208], [1.362, 2.436, 5.996], [0.187, 6.001, 13.628], [4.668, 0.392, 11.161], [9.0, 10.304, 5.662], [0.863, 8.592, 13.135], [5.268, 10.115, 8.764], [1.043, 3.939, 8.417], [8.203, 4.44, 5.878], [8.828, 9.144, 9.383], [7.53, 7.037, 9.995], [1.478, 1.758, 11.492], [0.745, 8.911, 10.401], [4.459, 1.349, 6.882], [9.076, 8.158, 11.809], [0.972, 0.906, 5.605], [4.635, 8.261, 10.65], [0.024, 10.211, 6.184], [6.123, 1.782, 12.883], [4.045, 9.175, 6.652], [5.211, 1.868, 11.577], [6.815, 3.069, 7.661], [0.403, 8.743, 5.662], [2.076, 5.134, 8.022], [9.358, 0.05, 8.873], [3.682, 5.298, 8.244], [0.218, 3.483, 5.469], [10.279, 6.094, 5.779], [7.656, 1.917, 5.542], [4.658, 7.267, 11.97], [9.992, 0.049, 12.034], [5.717, 6.025, 11.574], [3.894, 2.754, 11.868], [0.621, 7.326, 6.402], [3.519, 5.241, 9.892], [8.042, 0.158, 14.838], [5.315, 9.689, 10.335], [6.841, 9.486, 10.908], [2.228, 7.192, 6.192], [0.978, 2.021, 14.868], [4.264, 2.882, 6.353], [7.805, 0.562, 6.407], [8.265, 0.832, 7.952], [-0.015, 9.061, 11.84], [5.869, 2.488, 10.158], [5.8, 5.1, 9.035], [6.435, 10.212, 6.403], [4.238, 3.925, 7.61], [2.095, 5.207, 10.669], [4.31, 6.599, 7.49], [1.154, 6.488, 10.31], [3.308, 7.849, 7.201], [2.354, 2.861, 12.3], [1.145, 7.773, 9.293], [9.893, 1.21, 9.848], [7.058, 3.302, 6.09], [8.019, 8.456, 10.579], [3.114, 6.733, 12.025], [5.545, 3.432, 5.474], [0.199, 7.421, 7.987], [9.579, 2.732, 11.972], [9.73, 6.879, 18.534], [7.441, 1.588, 16.938], [4.265, 3.322, 20.752], [0.383, 3.325, 22.226], [5.814, 8.396, 18.179], [3.304, 6.595, 16.555], [5.68, 5.077, 20.269], [3.15, 5.072, 20.464], [2.824, -0.179, 22.274], [7.59, 8.846, 17.3], [6.928, 1.571, 21.852], [0.574, 5.059, 18.148], [8.402, 5.072, 20.464], [6.929, 8.57, 21.852], [4.645, 1.995, 15.858], [0.409, 0.634, 14.36], [5.02, 7.721, 16.365], [8.074, 6.82, 22.276], [5.634, 3.325, 22.224], [5.677, 1.575, 20.267], [6.452, 1.403, 14.903], [1.68, 8.57, 21.854], [1.701, 3.416, 18.407], [10.029, 1.549, 16.887], [1.679, 5.071, 21.855], [4.266, 6.822, 20.753], [9.786, -0.31, 18.616], [9.815, 5.365, 16.407], [1.679, 1.571, 21.852], [0.383, -0.175, 22.226], [2.097, 2.684, 13.87], [9.516, 3.322, 20.752], [9.515, 6.824, 20.752], [0.382, 6.826, 22.228], [0.428, 1.576, 20.269], [9.546, 3.674, 18.485], [2.58, 6.845, 14.817], [8.288, 6.745, 16.978], [5.726, 5.13, 18.21], [3.152, 8.571, 20.464], [2.041, 4.468, 12.108], [8.689, 3.16, 16.637], [8.074, -0.179, 22.275], [3.217, 1.521, 18.021], [8.687, -0.033, 16.693], [4.546, 3.581, 18.627], [2.824, 6.819, 22.277], [3.151, 1.574, 20.463], [7.336, 4.804, 16.979], [8.401, 8.572, 20.464], [3.768, 0.156, 16.648], [2.825, 3.321, 22.278], [1.927, 4.767, 16.326], [9.515, -0.177, 20.751], [1.878, 10.023, 17.932], [3.387, 3.222, 16.995], [1.74, 6.906, 17.843], [4.264, -0.177, 20.751], [5.632, -0.174, 22.225], [0.43, 5.076, 20.27], [8.401, 1.573, 20.462], [5.632, 6.825, 22.228], [0.563, 8.602, 18.171], [0.429, 8.575, 20.268], [10.322, 3.218, 14.961], [5.228, 7.949, 13.283], [6.93, 5.071, 21.854], [5.68, 8.575, 20.269], [2.681, 9.47, 15.465], [4.58, 4.977, 16.45], [8.075, 3.321, 22.277], [1.127, 1.422, 18.225], [1.768, 6.894, 13.254], [9.493, 4.037, 10.721], [7.549, 7.249, 15.098], [6.005, 8.366, 14.897], [8.812, 2.876, 13.576], [7.532, 3.195, 14.89], [5.498, 10.098, 15.397], [7.012, 6.724, 18.503], [6.334, 4.632, 15.315], [1.902, 1.84, 16.17], [4.633, 9.942, 18.341], [10.257, 8.884, 16.213], [8.976, 7.115, 13.749], [0.564, 4.974, 15.062], [4.435, 6.746, 18.583], [0.992, 9.508, 14.918]]}, "run_times": ["melt and quench of 2 cells with the learned potential PET-MAD, 64 runs (160 atoms): 3,092 to 6,317 s each on 4 vCPUs (AMD EPYC, Intel Xeon).", "r²SCAN relaxation, 128 runs (160 atoms): 94 to 675 s each on 16 vCPUs (AMD EPYC, Intel Xeon).", "HSE06 single point, 4 runs (160 atoms): 408 to 799 s each on 16 vCPUs (AMD EPYC, Intel Xeon)."]}